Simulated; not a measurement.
{"formula": "Sc3FeAl3Sn2", "space_group": "P-62m", "property": "magnetocrystalline anisotropy and orbital moments", "method": {"name": "r²SCAN with spin–orbit coupling, in the projected form, by second variation, summed by tetrahedra", "program": "dft", "known_error": "On 20 ferromagnetic metals in our tests, given their measured structures and orders, it had the measured easy direction for 16 and the anisotropy constant within a factor of two for 10, but another order can reverse its sign. r²SCAN has no unique form for spins that can tilt. On 60 random magnets with small cells, in the DFT code but with smearing, older PAW data and coarser k-meshes, the spin–orbit part in its multicollinear form, which we trust less, differed from the projected form's by a median of 21%, and had the other sign for 6. In the projected form, second variation came within 10% of self-consistent runs for 56 of the 58 of those that had both."}, "notes": ["The anisotropy is for 0 K, and includes the dipolar energy. We haven't tested the orbital moments against measurements.", "The remaining notes are on the crystal's structure and ground state.", "r²SCAN puts the magnetic metals Cr, Fe and Co too low in energy beside many of their compounds, so one that has been made can seem unstable, most of all where that element is among its competing phases.", "r²SCAN can give a metal moments that are too large, or that the real one lacks, and can choose the wrong order."], "values": {"anisotropy_constant_MJ_per_m3": 0.044, "anisotropy_energy_meV_per_magnetic_atom": 0.048, "easy_axis": "c", "hard_axis": "[210]", "direction_is_clear_of_the_k_point_error": true, "orbital_moments_μB": {"spins along c": {"Sc": -0.005, "Fe": 0.049}, "spins along b": {"Sc": -0.002, "Fe": 0.038}}}, "structure": {"cell": {"a": 6.991, "c": 4.092}, "sites": [["Sc", "3f", 0.3812, 0, 0], ["Fe", "1a", 0, 0, 0], ["Al", "3g", 0.7799, 0, 0.5], ["Sn", "2d", "1/3", "2/3", 0.5]], "relaxed_in": "r²SCAN", "starting_structure": "a calculated one from the Alexandria database"}, "ground_state": {"method": "r²SCAN", "program": "dft", "energy_above_hull_meV_per_atom": 48, "magnetic_order": "antiferromagnetic"}, "notes_on_the_results": {"notes": ["In the calculated order, spins are opposed in all of the Fe–Fe pairs at 4.09 Å. The real crystal's pattern can be another.", "Spin–orbit coupling is added to the collinear state by second variation. In r²SCAN the spin moments within atomic spheres are Sc ±0.11, Fe ±1.55 μB.", "The easiest direction is c. Spins along b cost 0.048 meV per magnetic atom more, and along [210], the hardest, 0.051. The barrier between the first two is K = 0.044 MJ/m³, to within about 0.001 from the k-points and how they are summed. The order has less symmetry than the crystal, and this is for the domain whose spins are reversed by the shortest step along [110] and kept by that along b.", "In meV per magnetic atom, the energy along b less that along c is made of +0.046 from spin–orbit coupling in second variation with smearing, +0.002 from removing the smearing and −0.001 from the dipolar fields between the atoms (without a sample's shape). Half the change in each element's spin–orbit energy is Sc −0.009, Fe +0.039, Al −0.001, Sn +0.015. That splits what two elements cause together equally between them, and would add up to the first part if second order were exact.", "Orbital moments are means over a site's atoms, projected on orthogonalised (Löwdin) atomic orbitals, in second variation, and positive where parallel to the atom's spin.", "The dipolar part is summed over the spin density of the run without spin–orbit coupling. It leaves out each atom's field on itself, taking an atom to be all the points that lie nearest to it.", "In its projected form, r²SCAN sees the spin density only along the direction that is being tested, so a tilt of the spins away from that direction has no exchange field.", "The finest k-mesh has 1,024 points. The directions' energies are summed on it by tetrahedra, which have no smearing but converge more slowly with the k-mesh. The density, the spin and orbital moments and the elements' shares have a Gaussian smearing of 0.1 eV. The PAW data and the cutoff, of 561 eV, are the defaults of the DFT code."]}, "run_times": {"this_property": ["r²SCAN single point (18 atoms, 128 k-points, spin-polarised): 36 s on 8 vCPUs (Intel Xeon).", "NumPy and SciPy, dipolar sum over the spin density: 8 s on 8 vCPUs (Intel Xeon).", "r²SCAN single point with force-theorem magnetic anisotropy, continued from the converged state, 2 runs (18 atoms, 128 k-points, spin-polarised): 99 s and 6.3 min (1,024-point k-mesh for the non-self-consistent bands) on 8 vCPUs (Intel Xeon).", "Together these used 70 vCPU-minutes."]}}